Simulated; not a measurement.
{"formula": "C6H15N3OP2", "space_group": "P-3", "property": "band gap under pressure", "method": {"name": "r²SCAN+rVV10, from cells of slightly less and more volume with the shape and atoms relaxed, at 0 K", "program": "dft", "known_error": "In our tests of r²SCAN on nine mostly stiff crystals without moments, the gap's dE/d ln V was on average 1.0 eV from the measured one and its dE/dP 7 meV per GPa, though a soft crystal's error per GPa can be many times that."}, "notes": ["Its molecules, chains or layers are only weakly bound to one another, so the modulus, and any slope per GPa, is rough.", "The remaining notes are on the crystal's structure and ground state.", "In a crystal of molecules, the gap in r²SCAN+rVV10 was typically 35 to 45% narrower than by G₀W₀ in our tests."], "caution": "Some of these results are doubtful; see the notes after them.", "structure": {"cell": {"a": 7.188, "c": 10.437}, "sites": [["C", "6g", 0.0369, 0.327, 0.1604], ["C", "6g", 0.2068, 0.8022, 0.6528], ["H", "6g", 0.0381, 0.356, 0.0576], ["H", "6g", 0.0489, 0.739, 0.6074], ["H", "6g", 0.0244, 0.3266, 0.6337], ["H", "6g", 0.0897, 0.2099, 0.1749], ["H", "6g", 0.1539, 0.4778, 0.2065], ["P", "2d", "1/3", "2/3", 0.5752], ["P", "2d", "1/3", "2/3", 0.8651], ["O", "2d", "1/3", "2/3", 0.432], ["N", "6g", 0.1801, 0.7546, 0.7905]], "relaxed_in": "r²SCAN+rVV10", "starting_structure": "a measured one from the Crystallography Open Database"}, "values": {"gap_slope_with_pressure_meV_per_GPa": -2.6, "gap_slope_with_log_volume_eV": 0.03, "least_direct_gap_slope_with_log_volume_eV": 0.07, "hydrostatic_bulk_modulus_GPa": 12.3}, "ground_state": {"method": "r²SCAN+rVV10", "program": "dft", "energy_above_hull_meV_per_atom": 193, "band_gap_eV": 4.52, "magnetic_order": "none"}, "notes_on_the_results": {"notes": ["With 2% less and more volume (steps of 0.02 in ln V), and the shape and atoms relaxed, the pressure changes by +0.27 and −0.22 GPa, which is a bulk modulus of 12.3 GPa. Each 1% of volume changes a by 0.26% and c by 0.49%.", "The r²SCAN+rVV10 gap changes by −2 meV when squeezed and by −1 meV when stretched, so dE/d ln V is 0.03 eV and dE/dP is −2.6 meV per GPa. The two sides differ, so that slope is rough.", "The least direct gap changes by −3 meV when squeezed and by 0 meV when stretched, so its dE/d ln V is 0.07 eV and its dE/dP is −5.5 meV per GPa. The two sides differ, so that slope is rough.", "A slope of under 1 eV in the volume is within the method's error, so even its sign is unsure.", "The remaining notes are on the crystal's structure and ground state.", "Its volume ends 7% smaller than in the measured structure from which it began. The calculation leaves out thermal and zero-point expansion."]}, "run_times": {"this_property": ["r²SCAN+rVV10 relaxation in a fixed cell, 5 runs (54 atoms, 81 k-points): from 11 s (1 step) to 40 s (11 steps) on 16 vCPUs, summing to 1.8 min.", "r²SCAN+rVV10 single point with band energies, 3 runs (54 atoms, 24 k-points, bands at 23 k-points): 9 to 10 s each on 16 vCPUs (Intel Xeon), summing to 28 s.", "Together these used 37 vCPU-minutes."]}}